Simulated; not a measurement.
{"formula": "MnFe2GaN", "space_group": "C2/m", "property": "magnetic ground state among collinear orders", "method": {"name": "r²SCAN", "program": "dft", "known_error": "On metals of V to Ni other than oxides and halides in our tests, it told rightly whether a magnet has a net moment or is an antiferromagnet in 82 of 96, made strong magnets' net moments 14% too large on average, and gave moments to 13 of 22 that have no magnetic order. Its competing phases and elements may have used any of our builds. Put on one zero, their energies agreed within 0.13 meV per atom in nine of ten, but about one magnetic run in fifty ended in another state."}, "notes": ["The moments are spins alone, and a site's is that within a sphere whose radius is about 0.4 of its atom's shortest bond.", "Plain r²SCAN's moments in the antiferromagnetic metals that we tested were about right where the measured ones are large, but 1 to 2 μB too high where those are about 2 μB or less. Plain r²SCAN also gives moments, small or large, to many metals that have no magnetic order."], "caution": "Some of these results are doubtful; see the notes after them.", "values": {"magnetic_order": "antiferromagnetic", "kind_of_order_is_decided_in_this_method": false, "net_moment_μB_per_formula_unit": 0.0, "site_moments_μB": {"Mn": [2.78, -2.78], "Fe": [2.37, -2.37]}, "list_of_orders": [{"order": "Fe opposed to Mn (spins opposed in none of the Fe–Fe pairs at 2.67 Å, all of the Fe–Mn pairs at 2.74 Å, none of the bridged Fe–Fe pairs at 3.77 Å and none of the Mn–Mn pairs at 3.99 Å)", "energy_meV_per_magnetic_atom": -41}, {"order": "the ground state's order (spins opposed in half of the Fe–Fe pairs at 2.67 Å, half of the Fe–Mn pairs at 2.74 Å, all of the bridged Fe–Fe pairs at 3.77 Å and all of the Mn–Mn pairs at 3.99 Å)", "energy_meV_per_magnetic_atom": -39}, {"order": "spins opposed in all of the Fe–Fe pairs at 2.67 Å, half of the Fe–Mn pairs at 2.74 Å, none of the bridged Fe–Fe pairs at 3.77 Å and none of the Mn–Mn pairs at 3.99 Å", "energy_meV_per_magnetic_atom": -31}, {"order": "parallel spins", "energy_meV_per_magnetic_atom": 0}]}, "structure": {"cell": {"a": 5.549, "b": 5.353, "c": 3.884, "beta": 92.89}, "sites": [["Mn", "2a", 0, 0, 0], ["Fe", "4f", 0.25, 0.25, 0.5], ["Ga", "2b", 0, 0.5, 0], ["N", "2c", 0, 0, 0.5]], "relaxed_in": "r²SCAN", "starting_structure": "a calculated one from the Alexandria database"}, "ground_state": {"method": "r²SCAN", "program": "dft", "energy_above_hull_meV_per_atom": 145}, "notes_on_the_results": {"notes": ["By their coarse meshes of k-points, the list's energies can be several meV off.", "The crystal's relaxation began in space group P4/mmm with 5 atoms in the primitive cell, and didn't keep that symmetry.", "The magnetic order is undecided, since the lowest states are too close to rank with confidence. One of them has a net moment of 2.2 μB per formula unit, and the values are for another. Spins are parallel out to 2.69 Å, and opposed in all of the Fe–Fe pairs at 2.77 Å and in all of the Fe–Mn pairs at 2.79 Å. The pairs that N bridges at over 140° are Fe–N–Fe at 3.86 Å (180°), all opposed; and Mn–N–Mn at 3.88 Å (180°), all opposed.", "This is the lowest state found from 15 collinear starts. The list's distances and energies, per Mn or Fe atom, are from rougher runs with fewer k-points, on the structure relaxed from parallel spins. With the two compared states relaxed and with the full k-points, this state lies 71 meV per Mn or Fe atom below parallel spins. The order that is lowest in the list has no final run to set against this one, so the pattern of the opposed spins is in doubt. The list leaves out further states, from +4.6 up."]}}